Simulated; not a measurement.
{"series": "A free film of a compound in the phase monoclinic (P2₁/c) with (111) faces, 2 layers of cations thick, at its crystal's own lattice, with 4 × (H2O taken up) on each face of the cell", "what_changes": "the compound", "about": "These values are gathered from the members' own records, and the series may have further members that aren't given here. A pair of members is compared in the methods that have both. The methods disagree on it if two put it in opposite orders, each by more than any stated margin, and it's otherwise too close to tell if one is within that margin. Signs are counted likewise. A percentage is null where the mean size is within the margin. Agreement between methods doesn't show that they're right.", "quantities": [{"quantity": "the mean surface energy of its two faces, against free H2O at 0 K, in J/m²", "methods_and_checks": ["Single points, in VASP unless another code is named, on r²SCAN+rVV10 structures that the learned potential PET-MAD searched, at 0 K with static nuclei. One-shot HSE06 is HSE06's energy and levels on r²SCAN+rVV10's orbitals, without self-consistency. r²SCAN+rVV10's adsorption energies of water, with no vibrations, against 10 heats measured on oxides' powders: 39% off on average (our mark is 25%), and 10 are too large in size; the changes between them are 59% off (mark 50%), and 26 of 33 go the right way. This missed our marks. r²SCAN+rVV10's adsorption energies of water and ammonia, with no vibrations, against 6 from thermal desorption off single faces of TiO2 and MgO: 24% off on average (our mark is 25%), and 5 are too large in size; the changes between them are 40% off (mark 50%), and 6 of 6 go the right way. This met our marks. r²SCAN+rVV10's surface energies with water, against 7 measured on powders: 62% off on average (our mark is 25%), and 0 are too large in size; the changes between them are 92% off (mark 50%), and 13 of 17 go the right way. This missed our marks. A search with twice the effort, from another seed, found a lower form, by over 0.02 J/m², in 3 of 34 films with an ending or moved ions that keep their phase. The largest gain was 0.09 J/m², or 8% of their mean surface energy. The records give the forms so found, but a film with no such start may have missed as much."], "members": [{"member": "HfO2", "r²SCAN+rVV10": -0.166, "r²SCAN": -0.192, "PBEsol": -0.246, "LDA": -0.542, "one-shot HSE06": -0.067, "HSE06": -0.074}, {"member": "ZrO2", "r²SCAN+rVV10": -0.175, "r²SCAN": -0.196, "PBEsol": -0.23, "LDA": -0.51, "one-shot HSE06": -0.072, "HSE06": -0.078}, {"member": "Hf0.5Zr0.5O2", "r²SCAN+rVV10": -0.172, "r²SCAN": -0.195, "PBEsol": -0.241, "LDA": -0.529, "one-shot HSE06": -0.071, "HSE06": -0.077}], "agreement": {"margin": 0.02, "all methods": {"on_each_member's_sign": {"agree": 3, "disagree": 0}, "on_each_pair's_order": {"agree": 0, "disagree": 0, "too_close_to_tell": 3}}, "r²SCAN against r²SCAN+rVV10": {"on_each_member's_sign": {"agree": 3, "disagree": 0}, "on_each_pair's_order": {"agree": 0, "disagree": 0, "too_close_to_tell": 3}, "mean_difference": -0.0233, "mean_absolute_difference_as_percent_of_the_mean_size": 13.6, "mean_absolute_difference_in_changes_between_members_as_percent_of_their_mean_size": null}, "PBEsol against r²SCAN+rVV10": {"on_each_member's_sign": {"agree": 3, "disagree": 0}, "on_each_pair's_order": {"agree": 0, "disagree": 0, "too_close_to_tell": 3}, "mean_difference": -0.068, "mean_absolute_difference_as_percent_of_the_mean_size": 39.8, "mean_absolute_difference_in_changes_between_members_as_percent_of_their_mean_size": null}, "LDA against r²SCAN+rVV10": {"on_each_member's_sign": {"agree": 3, "disagree": 0}, "on_each_pair's_order": {"agree": 0, "disagree": 0, "too_close_to_tell": 3}, "mean_difference": -0.356, "mean_absolute_difference_as_percent_of_the_mean_size": 208.2, "mean_absolute_difference_in_changes_between_members_as_percent_of_their_mean_size": null}, "one-shot HSE06 against r²SCAN+rVV10": {"on_each_member's_sign": {"agree": 3, "disagree": 0}, "on_each_pair's_order": {"agree": 0, "disagree": 0, "too_close_to_tell": 3}, "mean_difference": 0.101, "mean_absolute_difference_as_percent_of_the_mean_size": 59.1, "mean_absolute_difference_in_changes_between_members_as_percent_of_their_mean_size": null}, "HSE06 against r²SCAN+rVV10": {"on_each_member's_sign": {"agree": 3, "disagree": 0}, "on_each_pair's_order": {"agree": 0, "disagree": 0, "too_close_to_tell": 3}, "mean_difference": 0.0947, "mean_absolute_difference_as_percent_of_the_mean_size": 55.4, "mean_absolute_difference_in_changes_between_members_as_percent_of_their_mean_size": null}}}, {"quantity": "the film's energy over the compound's usual crystal, against free H2O at 0 K, in meV per cation", "methods_and_checks": ["Single points, in VASP unless another code is named, on r²SCAN+rVV10 structures that the learned potential PET-MAD searched, at 0 K with static nuclei. One-shot HSE06 is HSE06's energy and levels on r²SCAN+rVV10's orbitals, without self-consistency. r²SCAN+rVV10's adsorption energies of water, with no vibrations, against 10 heats measured on oxides' powders: 39% off on average (our mark is 25%), and 10 are too large in size; the changes between them are 59% off (mark 50%), and 26 of 33 go the right way. This missed our marks. r²SCAN+rVV10's adsorption energies of water and ammonia, with no vibrations, against 6 from thermal desorption off single faces of TiO2 and MgO: 24% off on average (our mark is 25%), and 5 are too large in size; the changes between them are 40% off (mark 50%), and 6 of 6 go the right way. This met our marks. r²SCAN+rVV10's surface energies with water, against 7 measured on powders: 62% off on average (our mark is 25%), and 0 are too large in size; the changes between them are 92% off (mark 50%), and 13 of 17 go the right way. This missed our marks. A search with twice the effort, from another seed, found a lower form, by over 0.02 J/m², in 3 of 34 films with an ending or moved ions that keep their phase. The largest gain was 0.09 J/m², or 8% of their mean surface energy. The records give the forms so found, but a film with no such start may have missed as much."], "members": [{"member": "HfO2", "r²SCAN+rVV10": -125.7, "r²SCAN": -145.6, "PBEsol": -186.6, "LDA": -411.3, "one-shot HSE06": -50.6, "HSE06": -55.8}, {"member": "ZrO2", "r²SCAN+rVV10": -134.6, "r²SCAN": -150.9, "PBEsol": -177.5, "LDA": -393.3, "one-shot HSE06": -55.3, "HSE06": -60.0}, {"member": "Hf0.5Zr0.5O2", "r²SCAN+rVV10": -131.3, "r²SCAN": -149.4, "PBEsol": -183.9, "LDA": -404.7, "one-shot HSE06": -54.0, "HSE06": -59.0}], "agreement": {"margin": 3.0, "all methods": {"on_each_member's_sign": {"agree": 3, "disagree": 0}, "on_each_pair's_order": {"agree": 0, "disagree": 3}}, "r²SCAN against r²SCAN+rVV10": {"on_each_member's_sign": {"agree": 3, "disagree": 0}, "on_each_pair's_order": {"agree": 2, "disagree": 0, "too_close_to_tell": 1}, "mean_difference": -18.1, "mean_absolute_difference_as_percent_of_the_mean_size": 13.9, "mean_absolute_difference_in_changes_between_members_as_percent_of_their_mean_size": 40.4}, "PBEsol against r²SCAN+rVV10": {"on_each_member's_sign": {"agree": 3, "disagree": 0}, "on_each_pair's_order": {"agree": 0, "disagree": 2, "too_close_to_tell": 1}, "mean_difference": -52.1, "mean_absolute_difference_as_percent_of_the_mean_size": 39.9, "mean_absolute_difference_in_changes_between_members_as_percent_of_their_mean_size": 202.2}, "LDA against r²SCAN+rVV10": {"on_each_member's_sign": {"agree": 3, "disagree": 0}, "on_each_pair's_order": {"agree": 0, "disagree": 3}, "mean_difference": -273.0, "mean_absolute_difference_as_percent_of_the_mean_size": 208.8, "mean_absolute_difference_in_changes_between_members_as_percent_of_their_mean_size": 302.2}, "one-shot HSE06 against r²SCAN+rVV10": {"on_each_member's_sign": {"agree": 3, "disagree": 0}, "on_each_pair's_order": {"agree": 2, "disagree": 0, "too_close_to_tell": 1}, "mean_difference": 77.2, "mean_absolute_difference_as_percent_of_the_mean_size": 59.2, "mean_absolute_difference_in_changes_between_members_as_percent_of_their_mean_size": 47.2}, "HSE06 against r²SCAN+rVV10": {"on_each_member's_sign": {"agree": 3, "disagree": 0}, "on_each_pair's_order": {"agree": 2, "disagree": 0, "too_close_to_tell": 1}, "mean_difference": 72.3, "mean_absolute_difference_as_percent_of_the_mean_size": 55.4, "mean_absolute_difference_in_changes_between_members_as_percent_of_their_mean_size": 52.8}}}, {"quantity": "the film's gap, in eV", "methods_and_checks": ["Single points, in VASP unless another code is named, on r²SCAN+rVV10 structures that the learned potential PET-MAD searched, at 0 K with static nuclei. One-shot HSE06 is HSE06's energy and levels on r²SCAN+rVV10's orbitals, without self-consistency. The crystals' ionisation energies in HSE06, one-shot or self-consistent, against 9 from photoemission on oxides and GaN: 7% off on average (our mark is 10%), and 3 are too large in size; the changes between them are 71% off (mark 50%), and 24 of 27 go the right way. This missed our marks. A search with twice the effort, from another seed, found a lower form, by over 0.02 J/m², in 3 of 34 films with an ending or moved ions that keep their phase. The largest gain was 0.09 J/m², or 8% of their mean surface energy. The records give the forms so found, but a film with no such start may have missed as much. With hydrogen on the faces, the levels depend on which of several nearly tied arrangements is lowest. In 33 of our first 94 watered films with several forms, those within 0.1 eV of each other differed by over 0.5 eV in the vacuum's step, and by up to 1.9 eV, or 30% of an ionisation energy. One-shot gaps are wider than self-consistent ones by 10% in TiO2, 32% in CeO2, and within 5% of them in our other compounds that had both."], "members": [{"member": "HfO2", "r²SCAN+rVV10": 5.08, "one-shot HSE06": 6.33, "HSE06": 6.14}, {"member": "ZrO2", "r²SCAN+rVV10": 4.58, "one-shot HSE06": 5.82, "HSE06": 5.72}, {"member": "Hf0.5Zr0.5O2", "r²SCAN+rVV10": 4.68, "one-shot HSE06": 5.94, "HSE06": 5.84}], "agreement": {"margin": 0.05, "all methods": {"on_each_member's_sign": {"agree": 3, "disagree": 0}, "on_each_pair's_order": {"agree": 3, "disagree": 0}}, "one-shot HSE06 against r²SCAN+rVV10": {"on_each_member's_sign": {"agree": 3, "disagree": 0}, "on_each_pair's_order": {"agree": 3, "disagree": 0}, "mean_difference": 1.25, "mean_absolute_difference_as_percent_of_the_mean_size": 26.2, "mean_absolute_difference_in_changes_between_members_as_percent_of_their_mean_size": 4.0}, "HSE06 against r²SCAN+rVV10": {"on_each_member's_sign": {"agree": 3, "disagree": 0}, "on_each_pair's_order": {"agree": 3, "disagree": 0}, "mean_difference": 1.12, "mean_absolute_difference_as_percent_of_the_mean_size": 23.4, "mean_absolute_difference_in_changes_between_members_as_percent_of_their_mean_size": 20.0}}}, {"quantity": "the crystal's ionisation energy through the film's faces, as their mean, in eV", "methods_and_checks": ["Single points, in VASP unless another code is named, on r²SCAN+rVV10 structures that the learned potential PET-MAD searched, at 0 K with static nuclei. One-shot HSE06 is HSE06's energy and levels on r²SCAN+rVV10's orbitals, without self-consistency. The crystals' ionisation energies in HSE06, one-shot or self-consistent, against 9 from photoemission on oxides and GaN: 7% off on average (our mark is 10%), and 3 are too large in size; the changes between them are 71% off (mark 50%), and 24 of 27 go the right way. This missed our marks. A search with twice the effort, from another seed, found a lower form, by over 0.02 J/m², in 3 of 34 films with an ending or moved ions that keep their phase. The largest gain was 0.09 J/m², or 8% of their mean surface energy. The records give the forms so found, but a film with no such start may have missed as much. With hydrogen on the faces, the levels depend on which of several nearly tied arrangements is lowest. In 33 of our first 94 watered films with several forms, those within 0.1 eV of each other differed by over 0.5 eV in the vacuum's step, and by up to 1.9 eV, or 30% of an ionisation energy. One-shot gaps are wider than self-consistent ones by 10% in TiO2, 32% in CeO2, and within 5% of them in our other compounds that had both."], "members": [{"member": "HfO2", "r²SCAN+rVV10": 6.4, "one-shot HSE06": 7.13, "HSE06": 7.12}, {"member": "ZrO2", "r²SCAN+rVV10": 6.45, "one-shot HSE06": 7.18, "HSE06": 7.17}, {"member": "Hf0.5Zr0.5O2", "r²SCAN+rVV10": 6.43, "one-shot HSE06": 7.16, "HSE06": 7.15}], "agreement": {"margin": 0.05, "all methods": {"on_each_member's_sign": {"agree": 3, "disagree": 0}, "on_each_pair's_order": {"agree": 0, "disagree": 0, "too_close_to_tell": 3}}, "one-shot HSE06 against r²SCAN+rVV10": {"on_each_member's_sign": {"agree": 3, "disagree": 0}, "on_each_pair's_order": {"agree": 0, "disagree": 0, "too_close_to_tell": 3}, "mean_difference": 0.73, "mean_absolute_difference_as_percent_of_the_mean_size": 11.4, "mean_absolute_difference_in_changes_between_members_as_percent_of_their_mean_size": null}, "HSE06 against r²SCAN+rVV10": {"on_each_member's_sign": {"agree": 3, "disagree": 0}, "on_each_pair's_order": {"agree": 0, "disagree": 0, "too_close_to_tell": 3}, "mean_difference": 0.72, "mean_absolute_difference_as_percent_of_the_mean_size": 11.2, "mean_absolute_difference_in_changes_between_members_as_percent_of_their_mean_size": null}}}, {"quantity": "the energy of the change from the bare film, against free H2O at 0 K, in eV for each (H2O taken up)", "methods_and_checks": ["Single points, in VASP unless another code is named, on r²SCAN+rVV10 structures that the learned potential PET-MAD searched, at 0 K with static nuclei. One-shot HSE06 is HSE06's energy and levels on r²SCAN+rVV10's orbitals, without self-consistency. r²SCAN+rVV10's adsorption energies of water, with no vibrations, against 10 heats measured on oxides' powders: 39% off on average (our mark is 25%), and 10 are too large in size; the changes between them are 59% off (mark 50%), and 26 of 33 go the right way. This missed our marks. r²SCAN+rVV10's adsorption energies of water and ammonia, with no vibrations, against 6 from thermal desorption off single faces of TiO2 and MgO: 24% off on average (our mark is 25%), and 5 are too large in size; the changes between them are 40% off (mark 50%), and 6 of 6 go the right way. This met our marks. r²SCAN+rVV10's surface energies with water, against 7 measured on powders: 62% off on average (our mark is 25%), and 0 are too large in size; the changes between them are 92% off (mark 50%), and 13 of 17 go the right way. This missed our marks. A search with twice the effort, from another seed, found a lower form, by over 0.02 J/m², in 3 of 34 films with an ending or moved ions that keep their phase. The largest gain was 0.09 J/m², or 8% of their mean surface energy. The records give the forms so found, but a film with no such start may have missed as much."], "members": [{"member": "HfO2", "r²SCAN+rVV10": -1.401, "r²SCAN": -1.25, "PBEsol": -1.226, "LDA": -1.636, "one-shot HSE06": -1.055, "HSE06": -1.057}, {"member": "ZrO2", "r²SCAN+rVV10": -1.306, "r²SCAN": -1.163, "PBEsol": -1.146, "LDA": -1.545, "one-shot HSE06": -0.997, "HSE06": -1.001}, {"member": "Hf0.5Zr0.5O2", "r²SCAN+rVV10": -1.353, "r²SCAN": -1.205, "PBEsol": -1.187, "LDA": -1.591, "one-shot HSE06": -1.025, "HSE06": -1.029}], "agreement": {"margin": 0.03, "all methods": {"on_each_member's_sign": {"agree": 3, "disagree": 0}, "on_each_pair's_order": {"agree": 1, "disagree": 0, "too_close_to_tell": 2}}, "r²SCAN against r²SCAN+rVV10": {"on_each_member's_sign": {"agree": 3, "disagree": 0}, "on_each_pair's_order": {"agree": 3, "disagree": 0}, "mean_difference": 0.147, "mean_absolute_difference_as_percent_of_the_mean_size": 10.9, "mean_absolute_difference_in_changes_between_members_as_percent_of_their_mean_size": 8.4}, "PBEsol against r²SCAN+rVV10": {"on_each_member's_sign": {"agree": 3, "disagree": 0}, "on_each_pair's_order": {"agree": 3, "disagree": 0}, "mean_difference": 0.167, "mean_absolute_difference_as_percent_of_the_mean_size": 12.3, "mean_absolute_difference_in_changes_between_members_as_percent_of_their_mean_size": 15.8}, "LDA against r²SCAN+rVV10": {"on_each_member's_sign": {"agree": 3, "disagree": 0}, "on_each_pair's_order": {"agree": 3, "disagree": 0}, "mean_difference": -0.237, "mean_absolute_difference_as_percent_of_the_mean_size": 17.5, "mean_absolute_difference_in_changes_between_members_as_percent_of_their_mean_size": 4.2}, "one-shot HSE06 against r²SCAN+rVV10": {"on_each_member's_sign": {"agree": 3, "disagree": 0}, "on_each_pair's_order": {"agree": 1, "disagree": 0, "too_close_to_tell": 2}, "mean_difference": 0.328, "mean_absolute_difference_as_percent_of_the_mean_size": 24.2, "mean_absolute_difference_in_changes_between_members_as_percent_of_their_mean_size": 38.9}, "HSE06 against r²SCAN+rVV10": {"on_each_member's_sign": {"agree": 3, "disagree": 0}, "on_each_pair's_order": {"agree": 1, "disagree": 0, "too_close_to_tell": 2}, "mean_difference": 0.324, "mean_absolute_difference_as_percent_of_the_mean_size": 24.0, "mean_absolute_difference_in_changes_between_members_as_percent_of_their_mean_size": 41.1}}}, {"quantity": "the mean surface stress, in N/m", "methods_and_checks": ["Single points, in VASP unless another code is named, on r²SCAN+rVV10 structures that the learned potential PET-MAD searched, at 0 K with static nuclei. One-shot HSE06 is HSE06's energy and levels on r²SCAN+rVV10's orbitals, without self-consistency. It hasn't been checked against measurements. A search with twice the effort, from another seed, found a lower form, by over 0.02 J/m², in 3 of 34 films with an ending or moved ions that keep their phase. The largest gain was 0.09 J/m², or 8% of their mean surface energy. The records give the forms so found, but a film with no such start may have missed as much."], "members": [{"member": "HfO2", "r²SCAN+rVV10": 0.4}, {"member": "ZrO2", "r²SCAN+rVV10": 0.47}, {"member": "Hf0.5Zr0.5O2", "r²SCAN+rVV10": 0.43}]}]}